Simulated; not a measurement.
{"formula": "MgCdS2", "space_group": "Cm", "property": "Bader charges", "method": {"name": "r²SCAN, with Bader's analysis of the density", "program": "our DFT code", "known_error": "In our tests on over 100 crystals, our DFT code's and VASP's mean charges of an element differed by 0.01 e in the median, and by about 0.3 e at most, in perchlorates, where our DFT code's match a calculation with all the electrons."}, "notes": ["Sites are numbered by element in the order of the structure's list, and are given only where an element's atoms differ by 0.05 e or more.", "A Bader charge is not an oxidation state: in a salt it's usually smaller, and in an alloy it also counts how the atoms share the space.", "Our own script averages the atoms' charges, and gives any maximum of the density on a bond between two like atoms of a non-metal or metalloid to those atoms.", "The remaining notes are on the crystal's structure and ground state.", "The gap in r²SCAN is typically 20 to 30% too narrow, by our tests."], "structure": {"cell": {"a": 13.527, "b": 4.083, "c": 7.053, "beta": 100.11}, "sites": [["Mg", "2a", 0, 0, 0], ["Mg", "2a", 0.2528, 0, 0.754], ["Cd", "2a", 0.5027, 0, 0.5044], ["Cd", "2a", 0.7496, 0, 0.2451], ["S", "2a", 0.0692, 0, 0.7013], ["S", "2a", 0.3116, 0, 0.4454], ["S", "2a", 0.5583, 0, 0.178], ["S", "2a", 0.816, 0, 0.9287]], "relaxed_in": "r²SCAN", "starting_structure": "a calculated one from the Alexandria database"}, "values": {"mean_charges_e": {"Mg": 1.68, "Cd": 0.93, "S": -1.31}, "charges_of_unlike_sites_e": {"S1": -1.31, "S2": -1.13, "S3": -1.31, "S4": -1.48}, "mean_basin_volumes_Å3": {"Mg": 6.4, "Cd": 20.6, "S": 34.5}}, "ground_state": {"method": "r²SCAN", "program": "our DFT code", "energy_above_hull_meV_per_atom": 17, "magnetic_order": "none"}, "run_times": {"this_property": ["Our DFT code, r²SCAN single point with Bader charges (8 atoms, 225 k-points): 19 s on 4 vCPUs (AMD EPYC)."]}}